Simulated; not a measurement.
{"formula": "RbTaWO6", "space_group": "Ima2", "property": "relaxed structure and formation energy", "method": {"name": "r²SCAN", "program": "dft", "known_error": "On oxides and halides in our tests, it missed measured formation enthalpies by 0.07 eV per atom and volumes by 1% on average. Its competing phases and elements may have used any of our builds. Put on one zero, their energies agreed within 0.13 meV per atom in nine of ten, but about one magnetic run in fifty ended in another state."}, "notes": ["A learned potential took the relaxation's first steps, and DFT finished it. No distortion of lower symmetry was looked for, except any that an order of spins or orbitals brings, so the crystal may be unstable against one.", "The values with spin–orbit coupling rest on a further run, with no atom moved. All the others leave it out.", "The hull is built from a list of measured and predicted phases of these elements, in the same method. Most of those were relaxed by a learned potential and then loosely by DFT, which in a few left the potential's cell as it was.", "In our tests the cohesive energies of 22 transition metals missed by 0.4 eV per atom on average, and a compound carries its elements' errors in proportion.", "A label such as O1 counts that element's sites, in the structure's order.", "The formation energy is relative to bcc Rb, bcc Ta, bcc W and O₂ molecules.", "In a wide-gap oxide of Ti, V, Nb, Ta, Mo or W, the gap in r²SCAN is typically 0 to 15% below the measured edge of absorption, by our tests."], "structure": {"cell": {"a": 7.336, "b": 10.176, "c": 7.536}, "sites": [["Rb", "4b", 0.25, 0.1384, 0], ["Ta", "4a", 0, 0, 0.4301], ["W", "4b", 0.25, 0.7414, 0.21], ["O", "4b", 0.25, 0.0674, 0.4184], ["O", "4b", 0.25, 0.6793, 0.4293], ["O", "8c", 0.0691, 0.6285, 0.1109], ["O", "8c", 0.0692, 0.6294, 0.7408]], "relaxed_in": "r²SCAN", "before_relaxation": {"source": "a guess, made by putting other elements into another crystal's structure, and relaxing or resizing it with learned potentials", "space_group": "Ima2", "cell": {"a": 7.325, "b": 10.044, "c": 7.698}, "sites": [["Rb", "4b", 0.25, 0.1423, 0], ["Ta", "4a", 0, 0, 0.4057], ["W", "4b", 0.25, 0.7361, 0.1935], ["O", "4b", 0.25, 0.07, 0.3958], ["O", "4b", 0.25, 0.6683, 0.4034], ["O", "8c", 0.0693, 0.6297, 0.0851], ["O", "8c", 0.0706, 0.6308, 0.7223]]}}, "values": {"formation_energy_eV_per_atom": -2.704, "energy_above_hull_meV_per_atom": 0, "cohesive_energy_eV_per_atom": 6.45, "band_gap_eV": 3.7, "gap_is_direct": false, "least_direct_gap_eV": 3.92, "density_g_per_cm3": 6.45, "volume_Å3_per_atom": 15.63, "magnetic_order": "none", "formation_energy_with_spin_orbit_eV_per_atom": -2.697, "band_gap_with_spin_orbit_eV": 3.65, "least_direct_gap_with_spin_orbit_eV": 3.74, "dimensions_of_bonding": 3, "is_polar": true, "nearest_neighbours_Å": {"W–O": 1.77, "Ta–O": 1.96, "Rb–O": 2.96}, "neighbours": {"Rb": "15 O at 2.96 to 3.86 Å [2 more O at 4.21 Å]", "Ta": "6 O (4 at 1.96 and 2 at 2.01 Å) [TaO₆ octahedron]", "W": "6 O (5 at 1.77 to 1.91 and 1 at 2.26 Å) [WO₆ octahedron, uneven bonds, angles 81 to 99°]", "O1": "2 Ta at 1.96 Å (139° apart) and 2 Rb at 3.06 and 3.23 Å", "O2": "2 W at 1.77 and 2.26 Å (138° apart) and 3 Rb (1 at 3.28 and 2 at 3.73 Å)", "O3": "1 W at 1.91 Å, 1 Ta at 1.96 Å (W–O–Ta 149°) and 2 Rb at 3.44 and 3.75 Å", "O4": "1 W at 1.88 Å, 1 Ta at 2.01 Å (W–O–Ta 136°) and 2 Rb at 2.96 and 3.53 Å"}, "shortest_distances_of_other_pairs_Å": {"Ta–W": 3.61, "Ta–Ta": 3.67, "W–W": 3.77, "Rb–Ta": 3.98}, "lowest_mixture_of_other_formulas": [{"formula": "Rb2W2O7", "space_group": "P2_1/c", "share_of_atoms": 0.407, "formation_energy_eV_per_atom": -2.39, "structure_is_from": "the Materials Project"}, {"formula": "RbTa5O13", "space_group": "Pbcm", "share_of_atoms": 0.352, "formation_energy_eV_per_atom": -3.065, "structure_is_by_analogy": true}, {"formula": "RbTaW2O9", "space_group": "P1", "share_of_atoms": 0.241, "formation_energy_eV_per_atom": -2.587, "structure_is_by_analogy": true}], "energy_above_that_mixture_meV_per_atom": -30}, "measured": ["Measured on RbWTaO6 (Fd-3m): band gap 3.8 eV (powder)."], "notes_on_the_results": {"notes": ["Through its 6 O, Ta shares corners with 2 Ta (Ta–O–Ta 139°) and 4 W. Through its 6 O, W shares corners with 4 Ta and 2 W (W–O–W 138°). That count leaves out Rb.", "Another structure of this formula, one from Alexandria in space group Imma, lies 10 meV per atom above the crystal.", "No moments survive from a start with parallel spins.", "The band gap is indirect, from the zone-boundary point k = (0, 1, 0) to Γ. The least direct gap lies at a point near k = (0.57, 0.11, 0). Here k is in the reciprocal axes of the conventional cell."]}, "run_times": {"relaxation_and_ground_state": ["The learned potential PET-MAD, first guess at the structure, which DFT may not use (18 atoms): 17 s on 4 vCPUs (AMD EPYC).", "r²SCAN single point, 3 runs (18 atoms): from 11 s (3×3×3 k-mesh) to 36 s (5×5×5 k-mesh) on 4 vCPUs, summing to 70 s.", "r²SCAN relaxation (18 atoms, 45 k-points, 9 steps): 19 s on 16 vCPUs (AMD EPYC).", "r²SCAN single point with band energies, 2 runs (18 atoms, 45 k-points): 12 s (bands at 45 k-points) and 13 s (bands at 55 k-points) on 16 vCPUs (AMD EPYC).", "r²SCAN single point with band energies, 2 runs (18 atoms, 45 k-points, bands at 15 k-points): 24 to 29 s each on 4 vCPUs (Intel Xeon).", "r²SCAN+SOC single point with band energies (18 atoms, 3×3×3 k-mesh, bands at 12 k-points): 9 s on 16 vCPUs (AMD EPYC).", "Together these used 23 vCPU-minutes."]}}